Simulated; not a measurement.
{"formula": "C14H12Cl2CuN4S2", "space_group": "P2_1", "property": "Bader charges", "method": {"name": "r²SCAN+rVV10, with Bader's analysis of the density", "program": "our DFT code", "known_error": "In our tests on over 100 crystals, our DFT code's and VASP's mean charges of an element differed by 0.01 e in the median, and by about 0.3 e at most, in perchlorates, where our DFT code's match a calculation with all the electrons."}, "notes": ["Sites are numbered by element in the order of the structure's list, and are given only where an element's atoms differ by 0.05 e or more.", "A Bader charge is not an oxidation state: in a salt it's usually smaller, and in an alloy it also counts how the atoms share the space.", "Our own script averages the atoms' charges, and gives any maximum of the density on a bond between two like atoms of a non-metal or metalloid to those atoms.", "The remaining notes are on the crystal's structure and ground state.", "r²SCAN binds monovalent Cu in halides too weakly against divalent Cu and the metal, by 0.3 to 0.5 eV for each Cu atom in our tests against measurement. So it makes the real CuCl, CuBr and CuI unstable, and halides with less Cu too stable.", "Without a U, the gap in r²SCAN+rVV10 of a compound with moments on an open d shell can be several times too narrow.", "r²SCAN+rVV10 can choose the wrong magnetic order, or give one to a crystal that really has none."], "caution": "The crystal's structure or ground state is in some doubt; see the notes after the results.", "values": {"mean_charges_e": {"Cu": 1.02, "C": 0.18, "N": -1.3, "H": 0.2, "S": 0.25, "Cl": -0.63}, "charges_of_unlike_sites_e": {"C1": 0.0, "C2": -0.21, "C3": 1.11, "C4": 0.44, "C5": -0.04, "C6": -0.02, "C7": -0.02, "C8": -0.02, "C9": -0.01, "C10": -0.03, "C11": 0.44, "C12": 1.1, "C13": 0.01, "C14": -0.21, "H1": 0.07, "H2": 0.06, "H3": 0.06, "H4": 0.48, "H5": 0.06, "H6": 0.49, "H7": 0.05, "H8": 0.48, "H9": 0.06, "H10": 0.06, "H11": 0.48, "H12": 0.07}, "mean_basin_volumes_Å3": {"Cu": 12.4, "C": 10.0, "N": 13.7, "H": 5.3, "S": 24.3, "Cl": 30.0}}, "structure": {"cell": {"a": 6.278, "b": 12.906, "c": 9.918, "beta": 108.52}, "sites": [["Cu", "2a", 0.2419, 0.0002, 0.1136], ["C", "2a", 0.0014, 0.5988, 0.4246], ["C", "2a", 0.0228, 0.5439, 0.5485], ["C", "2a", 0.0954, 0.4347, 0.7609], ["C", "2a", 0.1378, 0.0508, 0.3804], ["C", "2a", 0.1396, 0.8176, 0.6782], ["C", "2a", 0.1607, 0.8769, 0.7985], ["C", "2a", 0.1861, 0.1615, 0.6293], ["C", "2a", 0.3011, 0.822, 0.6087], ["C", "2a", 0.3245, 0.1146, 0.4352], ["C", "2a", 0.3467, 0.1693, 0.5594], ["C", "2a", 0.3458, 0.9421, 0.8493], ["C", "2a", 0.4271, 0.5643, 0.0186], ["C", "2a", 0.4877, 0.886, 0.6587], ["C", "2a", 0.4929, 0.4458, 0.2217], ["N", "2a", 0.0895, 0.99, 0.259], ["N", "2a", 0.1788, 0.3683, 0.8672], ["N", "2a", 0.3448, 0.6335, 0.9158], ["N", "2a", 0.3899, 0.0081, 0.9655], ["H", "2a", -0.0047, 0.7672, 0.6379], ["H", "2a", 0.0356, 0.8721, 0.8524], ["H", "2a", 0.1265, 0.5924, 0.3707], ["H", "2a", 0.0755, 0.336, 0.9159], ["H", "2a", 0.2079, 0.2037, 0.7271], ["H", "2a", 0.2064, 0.6744, 0.9149], ["H", "2a", 0.2787, 0.7761, 0.5137], ["H", "2a", 0.331, 0.3354, 0.88], ["H", "2a", 0.4478, 0.1223, 0.3803], ["H", "2a", 0.3863, 0.3892, 0.3949], ["H", "2a", 0.4535, 0.666, 0.871], ["H", "2a", 0.4909, 0.219, 0.6044], ["S", "2a", 0.2327, 0.4566, 0.6349], ["S", "2a", 0.288, 0.5374, 0.1421], ["Cl", "2a", 0.1643, 0.1751, 0.0886], ["Cl", "2a", 0.3284, 0.827, 0.1475]], "relaxed_in": "r²SCAN+rVV10", "starting_structure": "a measured one from the Crystallography Open Database"}, "ground_state": {"method": "r²SCAN+rVV10", "program": "our DFT code", "energy_above_hull_meV_per_atom": 211, "magnetic_order": "antiferromagnetic", "kind_of_order_is_decided_in_this_method": false}, "notes_on_the_results": {"notes": ["The remaining notes are on the crystal's structure and ground state.", "Its volume ends 5% smaller than in the measured structure from which it began. The calculation leaves out thermal and zero-point expansion.", "The magnetic order is undecided, since the lowest states are too close to rank with confidence."]}, "run_times": {"this_property": ["Our DFT code, r²SCAN+rVV10 single point with Bader charges (70 atoms, 48 k-points, spin-polarised): 5.8 min on 16 vCPUs (Intel Xeon)."]}}